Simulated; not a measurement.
{"formula": "RbSb2", "space_group": "C2/m", "property": "surface energy and band edges", "of": {"face": "(0 0 1)", "termination": "Sb, with Rb at 0.12 Å beneath it as cut"}, "method": {"name": "r²SCAN+rVV10 on a slab, with HSE06 for the band edges that are marked so", "program": "dft", "known_error": "In our tests on ten faces, ionisation energies were on average 0.4 eV off in HSE06 and 0.8 in r²SCAN, and up to 1.1 and 1.7 too low (MgO), and seven faces' affinities 0.3 and 0.4 eV off on average, and up to 0.9 and 1.2; the surface energy is untested."}, "notes": ["The cut breaks 13.8 Rb–Sb (3.83 Å) bonds per nm², for the two new faces together.", "The slab is bare and stoichiometric. A learned potential (PET-OMat) chose its cut and starting positions, from which r²SCAN+rVV10 relaxed it, with its middle held. A reconstruction may have been missed.", "The values leave out spin–orbit coupling.", "The remaining notes are on the crystal's structure and ground state.", "Without spin–orbit coupling, a narrow gap in r²SCAN+rVV10 of a compound of Sb, Te, Hg or Tl can be too wide as well as too narrow."], "structure": {"cell": {"a": 13.911, "b": 4.166, "c": 8.592, "beta": 105.25}, "sites": [["Rb", "4i", 0.1637, 0, 0.1993], ["Sb", "4i", 0.0968, 0, 0.6093], ["Sb", "4i", 0.4331, 0, 0.1847]], "relaxed_in": "r²SCAN+rVV10", "starting_structure": "a calculated one from the Materials Project", "slab": {"atoms": 18, "thickness_A": 24.9, "surface_cell": {"a": 4.17, "b": 7.26, "gamma": 106.7}}}, "values": {"surface_energy_J_per_m2": 0.22, "ionisation_energy_eV": 3.43, "electron_affinity_eV": 2.82, "ionisation_energy_hse06_eV": 3.58, "electron_affinity_hse06_eV": 2.7, "gap_at_face_eV": 0.62, "tensile_surface_stress_averaged_over_directions_N_per_m": 0.3, "outer_atoms_move_out_from_slab_middle_A": {"Sb": 0.11}}, "ground_state": {"method": "r²SCAN+rVV10", "program": "dft", "energy_above_hull_meV_per_atom": 0, "magnetic_order": "none"}, "run_times": {"this_property": ["The learned potential PET-OMat, first guess at the structure, which DFT may not use (6 atoms): 10 s on 4 vCPUs (AMD EPYC).", "The learned potential PET-OMat, screening and relaxations of candidate slabs, 3 runs (at most 128 atoms): from 18 s (1 face) to 3.1 min (15 faces) on 16 vCPUs, summing to 3.9 min.", "r²SCAN+rVV10 relaxation in a fixed cell, 9 runs (cell with vacuum): from 11 s (12 atoms, 18 k-points, 5 steps) to 2.2 min (24 atoms, 36 k-points, 6 steps) on 16 vCPUs (Intel Xeon), summing to 6.6 min.", "r²SCAN+rVV10 single point, 8 runs: from 12 s (12 atoms, 8 k-points, cell with vacuum) to 24 s (12 atoms, 28 k-points, cell with vacuum) on 4 vCPUs (Intel Xeon), summing to 2.4 min.", "r²SCAN+rVV10 single point, 8 runs: from 23 s (18 atoms, 15 k-points, cell with vacuum) to 1.8 min (24 atoms, 78 k-points, cell with vacuum) on 16 vCPUs (Intel Xeon), summing to 5.3 min.", "r²SCAN+rVV10 single point with band energies, 3 runs (cell with vacuum): from 26 s (18 atoms, 28 k-points, bands at 26 k-points) to 38 s (24 atoms, 21 k-points, bands at 24 k-points) on 16 vCPUs (Intel Xeon), summing to 91 s.", "r²SCAN+rVV10 single point with band energies, 2 runs (6 atoms, bands at 1 k-point): 7 s (96 k-points) and 16 s (80 k-points) on 4 vCPUs (Intel Xeon).", "HSE06 single point with band energies (6 atoms, 80 k-points, bands at 4 k-points): 16 s on 16 vCPUs (Intel Xeon).", "HSE06 single point, 4 runs (cell with vacuum): from 18 s (12 atoms, 8 k-points) to 53 s (18 atoms, 15 k-points) on 16 vCPUs (Intel Xeon), summing to 2.9 min.", "Together these used 5.7 vCPU-hours.", "These runs were for 4 cuts of its faces together."]}}